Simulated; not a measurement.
{"formula": "Na4Y3PaSe8", "space_group": "R-3m", "property": "magnetic ground state among collinear orders", "method": {"name": "r²SCAN+rVV10", "program": "dft", "known_error": "On compounds of Ce, Yb and the actinides in our tests, it told rightly whether a magnet has a net moment or is an antiferromagnet in 29 of 41, and gave moments to 30 of 43 that have no magnetic order. Its competing phases and elements may have used any of our builds. Put on one zero, their energies agreed within 0.13 meV per atom in nine of ten, but about one magnetic run in fifty ended in another state."}, "notes": ["The moments are spins alone, and a site's is that within a sphere whose radius is about 0.4 of its atom's shortest bond.", "The values with spin–orbit coupling rest on a further run, with no atom moved and the spins started along c. All the others leave it out.", "Few compounds of Pa have been made, so a missing competing phase is likelier than usual.", "A partly filled 5f shell has several states in r²SCAN, and a calculation can end in one that is up to 0.1 eV per atom above the lowest, with another gap and another ranking of the magnetic orders.", "The moments on protactinium are the spins alone, without the orbital moment, which opposes the spin and is usually as large or larger. The real moments on protactinium, and their order, may be quite different, or they may vanish.", "The fillings of the 5f orbitals in these states weren't compared, so some of the difference between them may not be a coupling of the spins.", "r²SCAN+rVV10 can give a metal moments that are too large, or that the real one lacks, and can choose the wrong order."], "caution": "Some of these results are doubtful; see the notes after them.", "structure": {"cell": {"a": 8.246, "c": 20.651}, "sites": [["Na", "3a", 0, 0, 0], ["Na", "9e", 0.5, 0, 0], ["Y", "9d", 0.5, 0, 0.5], ["Pa", "3b", 0, 0, 0.5], ["Se", "6c", 0, 0, 0.2446], ["Se", "18h", 0.1654, 0.8346, 0.0877]], "relaxed_in": "r²SCAN+rVV10", "starting_structure": "a calculated one from the Alexandria database"}, "values": {"magnetic_order": "antiferromagnetic", "kind_of_order_is_decided_in_this_method": true, "net_moment_μB_per_formula_unit": 0.0, "site_moments_μB": {"Y": [0.06, -0.06, 0.0], "Pa": [1.25, -1.25]}, "with_spin_orbit": {"sizes_of_spin_moments_μB": {"Pa": 1.11}, "net_spin_moment_μB_per_formula_unit": 0.0}, "without_it_on_the_same_k_points": {"sizes_of_spin_moments_μB": {"Pa": 1.28}, "net_spin_moment_μB_per_formula_unit": 0.08}, "list_of_orders_from_another_structure_or_filling": [{"order": "spins opposed in 2/3 of the Pa–Pa pairs at 8.24 Å and 1/3 at 8.37 Å", "energy_meV_per_magnetic_atom": -109}, {"order": "the ground state's order (spins opposed in 2/3 of the Pa–Pa pairs at 8.24 Å and 2/3 at 8.37 Å)", "energy_meV_per_magnetic_atom": -108}, {"order": "parallel spins", "energy_meV_per_magnetic_atom": 0}, {"order": "spins opposed in none of the Pa–Pa pairs at 8.24 Å and all at 8.37 Å", "energy_meV_per_magnetic_atom": 111}]}, "ground_state": {"method": "r²SCAN+rVV10", "program": "dft", "energy_above_hull_meV_per_atom": 25}, "notes_on_the_results": {"notes": ["By their coarse meshes of k-points, the list's energies can be several meV off.", "The runs in the list of orders had another structure, spin state or filling of the orbitals than the ground state, so their energies don't measure the coupling of its spins.", "Spins are opposed in 2/3 of the Pa–Pa pairs at 8.25 Å and in 2/3 at 8.37 Å. The spins form alternating (012) layers, 5.9 Å apart. With its spins parallel, the net moment is 1.93 μB per formula unit, which counts the spin outside the spheres too.", "This is the lowest state found from seven collinear starts. The list's distances and energies, per Pa, are from rougher runs with fewer k-points, on the structure to which parallel spins first relaxed. With the two compared states relaxed and with the full k-points, this state lies 72 meV per Pa below parallel spins. The order that is lowest in the list ends 4.2 meV per Pa above this one. The list leaves out the state without moments, which lies at +450.", "Parallel spins gain 45 meV per Pa on leaving the crystal's symmetry, under which the electrons share a degenerate level's orbitals equally. That comes from filling some of those orbitals rather than others, together with the distortion, and mostly from the filling if the atoms hardly move. The comparison of the orders allows for it.", "Spin–orbit coupling, which the search of orders leaves out, splits an f shell's levels by itself, so the real crystal may gain nothing by distorting.", "The ground state's Fermi level lies about 0.5 eV above a gap of about 2.1 eV, with 4 electrons between them for every 32 atoms. r²SCAN puts the filled 5f levels of protactinium too high and the empty ones too low, which can close a gap.", "Spin–orbit coupling takes the ground state's density of states at the Fermi level from 0.33 to 0.42 per eV per atom."]}}